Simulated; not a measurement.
{"material": "amorphous SiO₂/largely crystalline HfO₂ with an oxide layer of 75% Ge and 25% Pr", "family": "dipole layers between amorphous silica and largely crystalline hafnia", "design": {"dopant": "Ge", "codopant": "Pr", "share": 25}, "added_cations_1e14_per_cm2": {"Ge": 5.44, "Pr": 1.81}, "method": "Learned potentials made this structure. NEP89 quenched the two films, and PET-MAD relaxed them, and then, with every mass set to 25 u, melted the middle of the stack at 5000 K, held it at 3200 K for 4.5 ps, cooled it to 1400 K in 9 ps and then to 100 K, and relaxed it. r²SCAN in our DFT code at 500 eV (PAW, Γ point, dipole correction) then relaxed it for up to 12 steps, towards 0.12 eV/Å. Atoms tagged 0 stayed where the potentials put them, and those tagged 2 moved as one body. The undoped stacks' and crystalline oxides' values were calculated beforehand in our DFT code, with the same PAW files. A threshold shift is the vacuum step of a blank, which is the same stack with a layer of HfO₂, less this stack's. The learned potential is poor for open 4f shells, so it melted La in place of Pr, and only the DFT relaxation tells the two apart. There Pr is trivalent, with its 4f electrons held in the core, so their levels are left out of the gap.", "check_against_measurements": "This method missed its check: for six elements, differences between mean shifts were 0.32 V off, where 0.25 was allowed and predicting no change gives 0.44. That supports a large change's direction, and not its size. The other quantities are unchecked. No measured shift was compared for Ge. No measured shift was compared for Pr.", "limits": "There is no silicon channel, gate metal or fixed charge, and the layer was put at the interface by hand. The potentials have no explicit long-range electrostatics. PET-MAD's energies favour large dipoles more than r²SCAN's do, so it probably exaggerates differences between layers. The slab's free faces can set its gap. The melt's height is fixed by an assumed volume for each oxide, which the added thickness mostly repeats.", "note": "This is one small glass. Its step scatters from glass to glass by 0.6 to 1.2 V, depending on the layer, so only the mean of many is a prediction. A state's shares are as our DFT code divides it among the atoms, and another division would give other shares.", "caution": "Some of these results are doubtful; see the notes after them.", "zero_of_the_shifts": "The blank only adds HfO₂ to HfO₂, which should shift nothing, yet its vacuum step lies 0.26 ± 0.05 V from that of the stack with no layer, for an unknown cause. So the zero of these shifts is unsure by about that much, and those from the blank were mostly more negative than the measured ones. This layer's mean shift is negative from the blank and positive from the stack with no layer, so the calculation doesn't show which way it moves a threshold.", "threshold_shift_of_all_cells_V": {"mean": -0.194, "standard_error": 0.071, "cells": 126, "mean_from_the_stack_with_no_layer": 0.079}, "r2SCAN": {"vacuum_step_hafnia_less_silica_eV": -1.296, "slab_gap_eV": 3.974, "highest_filled_state_shares": {"Si": 0.02, "O": 0.95, "Hf": 0.0, "Pr": 0.01, "Ge": 0.01}, "lowest_empty_state_shares": {"Si": 0.06, "O": 0.63, "Hf": 0.07, "Pr": 0.06, "Ge": 0.19}, "threshold_shift_V": -1.009, "largest_force_left_eV_per_angstrom": 0.118, "dopants": {"Ge": {"effective_coordination_number": 4.05, "oxygen_bond_angstrom": 1.762, "share_of_its_oxygens_on_Si": 0.36, "share_of_its_oxygens_on_Hf": 0.45}, "Pr": {"effective_coordination_number": 3.82, "oxygen_bond_angstrom": 2.315, "share_of_its_oxygens_on_Si": 0.22, "share_of_its_oxygens_on_Hf": 0.67}}, "Si_O_Si_bridges": 41, "oxygens_on_one_Si": 14, "O_O_bonds": 0}, "structure_from_the_learned_potentials": {"cell_angstrom": [10.5, 10.5, 29.0], "elements": "Si O Si Si Si O O Si O O Si O O O O O Si O Si O O O O Si O Si Si O O O O Si O O O Si Si Si O O O Si Si Si Si O Si O O O O O O Si O O Si O O O O O O O O O Si O O Si O O Hf Hf O O O O Hf O Hf O O O O O O O Hf O O O O Hf Hf O O O Hf Hf O O Hf Hf O O O Hf O O O O O O O Hf Hf O Hf O O O O O O O O Hf O Hf O Hf Hf O O Hf O Hf O Hf O Hf Hf O Pr Ge Ge O O Ge O Pr O O O O Ge Ge O O O O O Ge O O O", "tags": "00010100000110000111010101100011010000111011011010101100001101001110101121222121112211121121222212212221221122112221221111221112121121122122111111111111111111111111111", "positions_angstrom": [[4.517, 4.554, 6.062], [3.075, 4.313, 6.755], [4.161, 9.939, 6.079], [7.735, 7.631, 12.214], [8.043, 7.101, 6.145], [4.971, 8.469, 10.654], [4.951, 3.144, 5.406], [3.866, 0.668, 8.56], [1.1, 3.578, 8.422], [8.564, 9.489, 8.511], [5.426, 1.963, 6.422], [1.63, 10.459, 12.443], [10.187, 1.624, 12.322], [9.339, 2.092, 8.15], [1.422, 2.11, 6.315], [8.844, 5.83, 5.548], [1.598, 0.598, 6.895], [7.476, 8.597, 13.525], [4.739, 9.968, 11.194], [7.95, 8.562, 10.894], [9.036, 8.365, 6.207], [3.902, 5.98, 11.232], [6.899, 2.22, 6.988], [9.327, 6.82, 17.084], [2.257, 0.732, 8.374], [5.21, 6.856, 10.867], [8.771, 9.711, 10.106], [7.51, 6.721, 7.642], [4.508, 1.939, 7.776], [8.569, 0.456, 6.253], [1.248, 5.862, 11.791], [0.071, 0.029, 12.204], [5.689, 4.797, 7.169], [7.587, 2.789, 11.798], [2.621, 10.382, 5.86], [6.006, 6.187, 7.941], [9.541, 4.578, 6.264], [8.461, 1.982, 6.769], [5.777, 6.174, 9.519], [8.207, 0.672, 10.535], [10.267, 9.808, 10.767], [9.264, 9.726, 7.043], [7.308, 1.179, 11.787], [2.784, 5.954, 12.434], [1.624, 3.633, 6.869], [3.966, 0.376, 10.122], [2.943, 0.414, 13.237], [5.227, 0.574, 5.608], [6.382, 6.768, 12.002], [0.638, 4.596, 6.004], [3.339, 1.948, 12.918], [5.017, 7.252, 7.22], [2.92, 0.022, 14.795], [8.28, 9.923, 14.05], [9.304, 4.631, 7.897], [4.519, 5.859, 5.071], [5.155, 7.275, 5.594], [0.322, 10.137, 7.088], [9.784, 9.778, 13.42], [4.052, 9.868, 12.653], [6.736, 7.377, 5.21], [2.88, 4.556, 13.304], [4.384, 8.617, 5.173], [4.37, 9.854, 7.719], [8.974, 7.946, 18.212], [9.836, 3.711, 10.343], [3.504, 3.206, 13.964], [8.979, 3.137, 5.747], [0.422, 6.366, 14.414], [10.008, 3.449, 8.782], [5.933, 0.49, 11.498], [8.319, 6.886, 15.845], [3.723, 2.874, 22.409], [0.29, 4.111, 18.472], [8.966, 1.463, 21.924], [3.725, 1.501, 23.883], [1.976, 3.991, 22.107], [3.532, 0.079, 19.963], [0.224, 2.877, 22.404], [8.831, 10.441, 18.506], [5.268, 1.52, 19.493], [7.473, 5.077, 19.97], [5.471, 1.463, 21.923], [3.721, 6.761, 23.854], [3.985, 1.789, 17.89], [0.23, 5.455, 19.97], [6.144, 8.635, 16.451], [1.978, 9.248, 22.095], [5.678, 6.203, 19.872], [5.755, 6.184, 15.088], [7.223, 4.322, 23.927], [7.289, 2.28, 20.185], [3.72, 4.319, 23.929], [0.226, 8.131, 22.375], [5.471, 5.469, 23.493], [8.972, 3.988, 22.112], [1.764, 2.75, 18.195], [3.729, 9.557, 23.913], [8.976, 0.207, 23.501], [0.19, 9.284, 18.774], [5.471, 3.989, 22.117], [0.225, 4.322, 23.922], [7.226, 8.128, 22.379], [3.557, 3.872, 18.374], [0.222, 6.761, 23.847], [5.469, 6.716, 21.901], [3.565, 2.639, 20.276], [8.876, 6.582, 19.876], [5.48, 9.246, 22.098], [1.976, 6.721, 21.897], [3.769, 5.407, 19.865], [2.846, 6.508, 15.914], [7.22, 1.503, 23.884], [0.228, 9.559, 23.913], [0.225, 1.502, 23.874], [9.118, 1.471, 19.811], [3.727, 8.129, 22.377], [7.22, 6.762, 23.856], [7.314, 3.795, 18.256], [4.204, 7.864, 19.913], [2.073, 8.337, 18.789], [0.584, 1.291, 15.82], [8.967, 6.718, 21.898], [7.23, 9.558, 23.918], [7.175, 7.658, 20.288], [6.734, 1.665, 17.746], [0.215, 0.137, 20.248], [1.975, 5.469, 23.486], [6.335, 6.174, 17.896], [7.221, 2.875, 22.41], [0.216, 2.725, 20.226], [7.138, 10.268, 17.432], [8.973, 5.469, 23.488], [1.977, 5.295, 18.156], [0.089, 7.914, 20.28], [5.478, 0.207, 23.502], [1.979, 1.465, 21.922], [2.506, 1.081, 16.526], [8.976, 9.246, 22.096], [1.979, 0.207, 23.499], [5.688, 10.041, 18.854], [1.933, 1.345, 19.77], [2.043, 6.569, 19.744], [4.406, 4.446, 16.728], [9.549, 2.532, 15.434], [5.614, 4.433, 15.521], [3.843, 9.258, 18.808], [9.063, 5.443, 17.96], [1.407, 0.239, 18.084], [10.404, 5.799, 12.897], [7.702, 0.762, 13.308], [3.922, 8.24, 15.046], [0.369, 7.152, 16.849], [9.762, 4.13, 13.146], [5.508, 3.678, 19.033], [7.181, 3.966, 16.192], [6.641, 6.989, 16.376], [1.273, 5.897, 15.904], [8.186, 10.322, 15.603], [9.019, 6.682, 12.356], [9.165, 2.805, 18.136], [2.836, 2.74, 15.337], [3.627, 9.664, 17.103], [9.323, 3.058, 11.833], [0.383, 4.4, 16.301], [3.03, 7.283, 13.249], [5.126, 3.493, 14.145]]}, "structure_after_r2SCAN": {"cell_angstrom": [10.5, 10.5, 29.0], "elements": "Si O Si Si Si O O Si O O Si O O O O O Si O Si O O O O Si O Si Si O O O O Si O O O Si Si Si O O O Si Si Si Si O Si O O O O O O Si O O Si O O O O O O O O O Si O O Si O O Hf Hf O O O O Hf O Hf O O O O O O O Hf O O O O Hf Hf O O O Hf Hf O O Hf Hf O O O Hf O O O O O O O Hf Hf O Hf O O O O O O O O Hf O Hf O Hf Hf O O Hf O Hf O Hf O Hf Hf O Pr Ge Ge O O Ge O Pr O O O O Ge Ge O O O O O Ge O O O", "tags": "00010100000110000111010101100011010000111011011010101100001101001110101121222121112211121121222212212221221122112221221111221112121121122122111111111111111111111111111", "positions_angstrom": [[4.517, 4.554, 6.062], [3.075, 4.313, 6.755], [4.161, 9.939, 6.079], [7.793, 7.577, 12.202], [8.043, 7.101, 6.145], [4.976, 8.418, 10.634], [4.951, 3.144, 5.406], [3.866, 0.668, 8.56], [1.1, 3.578, 8.422], [8.564, 9.489, 8.511], [5.426, 1.963, 6.422], [1.689, 10.454, 12.385], [10.228, 1.587, 12.262], [9.339, 2.092, 8.15], [1.422, 2.11, 6.315], [8.844, 5.83, 5.548], [1.598, 0.598, 6.895], [7.597, 8.53, 13.528], [4.761, 9.914, 11.188], [7.987, 8.517, 10.884], [9.036, 8.365, 6.207], [3.949, 5.912, 11.259], [6.899, 2.22, 6.988], [9.323, 6.76, 17.11], [2.257, 0.732, 8.374], [5.233, 6.811, 10.878], [8.794, 9.68, 10.107], [7.51, 6.721, 7.642], [4.508, 1.939, 7.776], [8.569, 0.456, 6.253], [1.289, 5.762, 11.807], [0.126, -0.001, 12.176], [5.689, 4.797, 7.169], [7.596, 2.731, 11.828], [2.621, 10.382, 5.86], [6.006, 6.187, 7.941], [9.541, 4.578, 6.264], [8.461, 1.982, 6.769], [5.79, 6.143, 9.517], [8.222, 0.633, 10.546], [10.297, 9.771, 10.746], [9.264, 9.726, 7.043], [7.335, 1.119, 11.815], [2.825, 5.873, 12.458], [1.624, 3.633, 6.869], [4.022, 0.365, 10.116], [2.988, 0.344, 13.233], [5.227, 0.574, 5.608], [6.416, 6.747, 12.003], [0.638, 4.596, 6.004], [3.435, 1.868, 12.945], [5.017, 7.252, 7.22], [2.927, -0.079, 14.784], [8.379, 9.866, 14.06], [9.304, 4.631, 7.897], [4.519, 5.859, 5.071], [5.155, 7.275, 5.594], [0.322, 10.137, 7.088], [9.878, 9.751, 13.416], [4.078, 9.783, 12.647], [6.736, 7.377, 5.21], [2.919, 4.468, 13.32], [4.384, 8.617, 5.173], [4.37, 9.854, 7.719], [8.967, 7.886, 18.234], [9.807, 3.707, 10.343], [3.567, 3.133, 13.983], [8.979, 3.137, 5.747], [0.377, 6.313, 14.436], [10.008, 3.449, 8.782], [5.975, 0.394, 11.545], [8.32, 6.825, 15.869], [3.75, 2.779, 22.438], [0.314, 4.045, 18.514], [8.993, 1.368, 21.953], [3.752, 1.406, 23.912], [2.002, 3.897, 22.136], [3.555, -0.006, 19.98], [0.251, 2.782, 22.434], [8.839, 10.374, 18.541], [5.278, 1.428, 19.499], [7.491, 4.997, 19.976], [5.498, 1.368, 21.952], [3.748, 6.666, 23.883], [3.993, 1.712, 17.914], [0.255, 5.377, 20.011], [6.148, 8.614, 16.388], [2.005, 9.153, 22.124], [5.696, 6.12, 19.898], [5.745, 6.151, 15.122], [7.25, 4.227, 23.957], [7.312, 2.185, 20.198], [3.747, 4.224, 23.958], [0.253, 8.036, 22.404], [5.498, 5.375, 23.522], [8.999, 3.894, 22.142], [1.787, 2.69, 18.23], [3.756, 9.462, 23.942], [9.003, 0.112, 23.53], [0.2, 9.22, 18.811], [5.498, 3.894, 22.146], [0.252, 4.227, 23.951], [7.253, 8.033, 22.408], [3.578, 3.804, 18.395], [0.249, 6.666, 23.876], [5.496, 6.622, 21.93], [3.588, 2.553, 20.301], [8.892, 6.509, 19.903], [5.507, 9.151, 22.127], [2.002, 6.626, 21.926], [3.787, 5.324, 19.892], [2.84, 6.463, 15.927], [7.247, 1.408, 23.914], [0.254, 9.464, 23.942], [0.252, 1.408, 23.903], [9.142, 1.394, 19.837], [3.754, 8.034, 22.406], [7.247, 6.667, 23.885], [7.33, 3.701, 18.28], [4.227, 7.78, 19.937], [2.09, 8.277, 18.846], [0.619, 1.237, 15.832], [8.994, 6.623, 21.927], [7.257, 9.463, 23.948], [7.204, 7.576, 20.326], [6.758, 1.592, 17.739], [0.238, 0.058, 20.286], [2.002, 5.375, 23.515], [6.317, 6.182, 17.924], [7.248, 2.78, 22.439], [0.234, 2.652, 20.249], [7.17, 10.208, 17.43], [9.0, 5.374, 23.517], [1.988, 5.236, 18.18], [0.099, 7.835, 20.302], [5.505, 0.112, 23.531], [2.006, 1.37, 21.951], [2.503, 0.996, 16.521], [9.002, 9.152, 22.125], [2.006, 0.112, 23.528], [5.698, 9.96, 18.83], [1.958, 1.27, 19.794], [2.068, 6.492, 19.77], [4.428, 4.389, 16.756], [9.562, 2.584, 15.482], [5.635, 4.4, 15.551], [3.853, 9.172, 18.822], [9.082, 5.379, 17.982], [1.418, 0.173, 18.117], [10.437, 5.734, 12.897], [7.777, 0.7, 13.323], [3.942, 8.196, 15.074], [0.366, 7.088, 16.878], [9.779, 4.061, 13.167], [5.528, 3.595, 19.046], [7.201, 3.926, 16.222], [6.647, 6.964, 16.396], [1.27, 5.857, 15.911], [8.259, 10.245, 15.618], [9.059, 6.591, 12.288], [9.196, 2.73, 18.138], [2.912, 2.649, 15.355], [3.612, 9.561, 17.109], [9.33, 3.011, 11.831], [0.406, 4.342, 16.315], [3.035, 7.204, 13.269], [5.182, 3.45, 14.17]]}, "notes_on_the_results": {"known_limit": "Where our DFT code holds a lanthanide's 4f shell in the core, it uses pslibrary's PAW files with an added f projector. That projector was set by agreement with VASP, so a repeat in VASP isn't wholly independent. "}, "run_times": ["melt and quench of 2 cells with the learned potential PET-MAD, 64 runs (167 atoms): 2,354 to 7,652 s each on 4 vCPUs (AMD EPYC, Intel Xeon).", "r²SCAN relaxation in our DFT code, 128 runs (167 atoms): 115 to 1,089 s each on 16 vCPUs (AMD EPYC, Intel Xeon).", "HSE06 single point in our DFT code, 4 runs (167 atoms): 449 to 905 s each on 16 vCPUs (AMD EPYC, Intel Xeon)."]}